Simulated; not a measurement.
{"material": "amorphous La₀.₉Hf₀.₁O₁.₅₅ on Si", "family": "amorphous insulators on silicon, germanium and other cubic channels", "design": {"channel": "Si", "host": "La", "guest": "Hf", "share": 0.1, "nitrogen": 0}, "what": "one periodic stack of amorphous La₀.₉Hf₀.₁O₁.₅₅ and Si(001), with two interfaces", "formula": "Hf4La36O78Si88", "method": "A stack is periodic, with two abrupt interfaces on Si(001), and has no native oxide, interlayer, hydrogen or fixed charge. The insulator has just enough extra anions to take the electrons of the faces' cut bonds. The insulator was melted and quenched between the faces by the learned potential PET-MAD, with every mass set to 25 u, under restraints that keep the channel whole, its back bonds free of anions, the anions apart and the film unpolarised. Then r²SCAN relaxed it for up to about eight steps at one k-point, with the channel's inner planes held, and lined up the two sides by the potentials at their atoms. The insulator's edges are medians over 6 cells of the glass alone, which PET-MAD quenched and r²SCAN relaxed. They are from PBE0 with 1/ε∞ of exact exchange, in one snapshot of PET-MAD's zero-point and 300 K vibrations. The channel's edges are HSE06's at r²SCAN's lattice, with the valence edge raised as spin–orbit coupling raises r²SCAN's. The code is our DFT code, but for the channel's lattice and spin–orbit shift and the glass's ε∞, which are VASP's.", "check_against_measurements": {"summary": "This method failed its check, against internal photoemission from one group on 12 channels and photoemission from seven groups on silicon. Between channels, a change in the insulator's conduction edge over the channel's valence edge was 0.68 eV off (root mean square), where 0.5 was allowed and predicting no change gives 0.70. A change of insulator was 0.69 eV off for electrons, against 0.64, and 0.87 for holes, against 0.92. Without silica, both were about twice as far off as predicting no change. Against internal photoemission, the conduction edges of insulators other than silica lay 0.5 eV too low on silicon, on average, and 0.5 eV too high on germanium. Barriers for holes were 0.7 eV too high on average, and Al₂O₃'s and HfO₂'s on silicon 0.9 to 2.3 eV too high. Nine of the alloy channels weren't compared, SiGe among them. The channel's gap, which the barrier for electrons subtracts, is unchecked, as are the density, the permittivity and the bonds.", "properties": {}}, "caveats": ["The potential feels no long-range field, and it sets where the ions near the interface end up, and so the interface's dipole. Melting eight pairs again in r²SCAN moved their mean barriers by up to 0.7 eV, and the standard errors leave that out.", "A stack has a gap if r²SCAN gives it over 0.3 eV at its one k-point. The others are averaged in, and the mean is unsound if they are the majority.", "By our own rule, a cell is partly crystallised if its cations' strongest Bragg peak is over half a perfect crystal's. Glassy ones have 0.15 to 0.4 of it, and some lie between.", "The hybrid's gaps of these glasses can miss those of real films by about 2 eV either way. Silica's is 9.9 eV against a measured 8.9 (Afanas'ev and Stesmans, 2000)."], "against_photoemission": "This very pair wasn't compared. In the check's AlLaO₃ on Si, the insulator's conduction edge over the channel's valence edge is within 0.1 eV of one group's measured value, and the barrier for holes is 0.36 eV above what follows from that group's gap of the insulator. In the check's LaLuO₃ on Si, the insulator's conduction edge over the channel's valence edge is 0.12 eV below one group's measured value, and the barrier for holes is 0.21 eV above what follows from that group's gap of the insulator. In the check's LaScO₃ on Si, the insulator's conduction edge over the channel's valence edge is 0.18 eV below one group's measured value, and the barrier for holes is within 0.1 eV of what follows from that group's gap of the insulator. This design may miss by another amount.", "this_stack": {"electron_barrier_ev": 1.858, "hole_barrier_ev": 2.183, "r2scan_gap_at_one_k_point_ev": 1.152}, "mean_of_all_stacks": {"electron_barrier_ev": 1.825, "hole_barrier_ev": 2.216, "percent_with_a_gap": 100.0}, "partly_crystallised": false, "strongest_bragg_peak_of_the_cations": 0.324, "mean_atom_of_the_channel_faces": {"bonds_to_insulator_anions": 2.0, "bonds_to_insulator_cations": 0.0, "bonds_along_the_face": 0.0, "share_with_under_four_bonds": 0.0}, "largest_force_left_ev_angstrom": 0.389, "quench_ps": 13.8, "structure_from_learned_potential": {"lattice_angstrom": [[10.88, 0.0, 0.0], [0.0, 10.88, 0.0], [0.0, 0.0, 31.743]], "sites_fractional": [["Si", 0.0317, 0.0197, 0.4301], ["Si", 0.2366, 0.2278, 0.4295], ["Si", 0.9815, 0.4801, 0.4309], ["Si", 0.2702, 0.7709, 0.4251], ["Si", 0.4828, 0.9854, 0.4266], ["Si", 0.7818, 0.269, 0.4275], ["Si", 0.5322, 0.5158, 0.4294], ["Si", 0.7277, 0.7371, 0.4316], ["Si", 0.1272, 0.3748, 0.3882], ["Si", 0.3758, 0.1268, 0.385], ["Si", 0.1281, 0.8784, 0.3846], ["Si", 0.3804, 0.6202, 0.387], ["Si", 0.6348, 0.3753, 0.3859], ["Si", 0.8867, 0.1245, 0.3866], ["Si", 0.6276, 0.8765, 0.3862], ["Si", 0.8744, 0.6273, 0.389], ["Si", 0.004, 0.2523, 0.3428], ["Si", 0.2519, 0.0023, 0.3416], ["Si", 0.999, 0.7501, 0.3441], ["Si", 0.2511, 0.4993, 0.3441], ["Si", 0.5029, 0.2532, 0.3435], ["Si", 0.7541, 0.0022, 0.3441], ["Si", 0.5017, 0.7503, 0.3432], ["Si", 0.7542, 0.5037, 0.3429], ["Si", 0.125, 0.125, 0.2999], ["Si", 0.375, 0.375, 0.2999], ["Si", 0.125, 0.625, 0.2999], ["Si", 0.375, 0.875, 0.2999], ["Si", 0.625, 0.125, 0.2999], ["Si", 0.875, 0.375, 0.2999], ["Si", 0.625, 0.625, 0.2999], ["Si", 0.875, 0.875, 0.2999], ["Si", 0.0, 0.0, 0.2571], ["Si", 0.25, 0.25, 0.2571], ["Si", 0.0, 0.5, 0.2571], ["Si", 0.25, 0.75, 0.2571], ["Si", 0.5, 0.0, 0.2571], ["Si", 0.75, 0.25, 0.2571], ["Si", 0.5, 0.5, 0.2571], ["Si", 0.75, 0.75, 0.2571], ["Si", 0.125, 0.375, 0.2142], ["Si", 0.375, 0.125, 0.2142], ["Si", 0.125, 0.875, 0.2142], ["Si", 0.375, 0.625, 0.2142], ["Si", 0.625, 0.375, 0.2142], ["Si", 0.875, 0.125, 0.2142], ["Si", 0.625, 0.875, 0.2142], ["Si", 0.875, 0.625, 0.2142], ["Si", 0.0, 0.25, 0.1714], ["Si", 0.25, 0.0, 0.1714], ["Si", 0.0, 0.75, 0.1714], ["Si", 0.25, 0.5, 0.1714], ["Si", 0.5, 0.25, 0.1714], ["Si", 0.75, 0.0, 0.1714], ["Si", 0.5, 0.75, 0.1714], ["Si", 0.75, 0.5, 0.1714], ["Si", 0.125, 0.125, 0.1285], ["Si", 0.375, 0.375, 0.1285], ["Si", 0.125, 0.625, 0.1285], ["Si", 0.375, 0.875, 0.1285], ["Si", 0.625, 0.125, 0.1285], ["Si", 0.875, 0.375, 0.1285], ["Si", 0.625, 0.625, 0.1285], ["Si", 0.875, 0.875, 0.1285], ["Si", 0.9965, 0.9986, 0.0862], ["Si", 0.2559, 0.2502, 0.085], ["Si", 0.0029, 0.4943, 0.0848], ["Si", 0.2496, 0.7509, 0.0863], ["Si", 0.5037, 0.9969, 0.0839], ["Si", 0.7534, 0.2495, 0.0864], ["Si", 0.4953, 0.4998, 0.0859], ["Si", 0.7527, 0.7507, 0.0837], ["Si", 0.1333, 0.3739, 0.0406], ["Si", 0.3799, 0.1239, 0.0415], ["Si", 0.1179, 0.8693, 0.0449], ["Si", 0.3692, 0.6253, 0.0423], ["Si", 0.6218, 0.3698, 0.046], ["Si", 0.8812, 0.1297, 0.0424], ["Si", 0.6326, 0.8785, 0.0376], ["Si", 0.877, 0.6175, 0.0422], ["Si", 0.0345, 0.2223, 0.9999], ["Si", 0.2335, 0.0059, 0.0053], ["Si", 0.0156, 0.7266, 0.9998], ["Si", 0.2292, 0.5241, 0.9964], ["Si", 0.5262, 0.2323, 0.9992], ["Si", 0.7469, 0.0346, 0.9954], ["Si", 0.5156, 0.7244, 0.0008], ["Si", 0.7265, 0.5084, 0.004], ["O", 0.0358, 0.5317, 0.4753], ["O", 0.4477, 0.9116, 0.6341], ["O", 0.7086, 0.6299, 0.8902], ["La", 0.9921, 0.1252, 0.6216], ["O", 0.332, 0.6864, 0.6304], ["La", 0.1579, 0.596, 0.8944], ["O", 0.8502, 0.6301, 0.5463], ["O", 0.1272, 0.3934, 0.779], ["La", 0.6973, 0.8063, 0.9292], ["O", 0.8439, 0.3101, 0.6239], ["O", 0.6314, 0.1282, 0.9815], ["O", 0.2123, 0.0901, 0.607], ["La", 0.3613, 0.8818, 0.9034], ["O", 0.1343, 0.1103, 0.985], ["La", 0.6361, 0.5957, 0.5344], ["O", 0.4927, 0.454, 0.4739], ["La", 0.0297, 0.2279, 0.8123], ["O", 0.3696, 0.2893, 0.7489], ["La", 0.8778, 0.3796, 0.9061], ["O", 0.7318, 0.205, 0.47], ["La", 0.2669, 0.5088, 0.4908], ["O", 0.8089, 0.946, 0.7454], ["O", 0.0734, 0.7659, 0.5627], ["O", 0.8504, 0.6135, 0.7069], ["O", 0.997, 0.1978, 0.5491], ["O", 0.8156, 0.9941, 0.9513], ["O", 0.9465, 0.3593, 0.7108], ["La", 0.0192, 0.5763, 0.7564], ["O", 0.4233, 0.2984, 0.5631], ["O", 0.773, 0.7881, 0.4764], ["O", 0.077, 0.8606, 0.6514], ["O", 0.1192, 0.6249, 0.9804], ["O", 0.699, 0.7891, 0.6469], ["O", 0.6809, 0.3917, 0.6851], ["La", 0.9156, 0.7509, 0.6133], ["La", 0.2769, 0.7346, 0.7073], ["La", 0.4917, 0.4616, 0.7127], ["O", 0.7522, 0.4451, 0.9593], ["O", 0.3815, 0.8713, 0.4372], ["O", 0.3068, 0.9727, 0.72], ["La", 0.3765, 0.0574, 0.786], ["O", 0.8404, 0.4749, 0.8325], ["La", 0.9296, 0.4266, 0.5599], ["O", 0.4843, 0.7473, 0.9508], ["O", 0.8495, 0.0473, 0.6667], ["O", 0.1295, 0.8298, 0.8966], ["La", 0.1122, 0.8644, 0.8192], ["La", 0.6187, 0.3178, 0.6096], ["O", 0.5042, 0.363, 0.8678], ["La", 0.0297, 0.9696, 0.7158], ["La", 0.8414, 0.0745, 0.5204], ["La", 0.333, 0.4013, 0.8105], ["O", 0.3861, 0.6219, 0.5343], ["O", 0.0394, 0.0759, 0.8838], ["La", 0.713, 0.9803, 0.8103], ["Hf", 0.5199, 0.7256, 0.6301], ["O", 0.5112, 0.6778, 0.6944], ["O", 0.1564, 0.5559, 0.7029], ["La", 0.5414, 0.2433, 0.5047], ["La", 0.4305, 0.8397, 0.5142], ["O", 0.3602, 0.3625, 0.6597], ["La", 0.3603, 0.0969, 0.6653], ["La", 0.6638, 0.9867, 0.6147], ["O", 0.3388, 0.6219, 0.7661], ["La", 0.7039, 0.7722, 0.7225], ["La", 0.1782, 0.3408, 0.7072], ["La", 0.2232, 0.1834, 0.5417], ["O", 0.8782, 0.3763, 0.4442], ["O", 0.4834, 0.298, 0.9559], ["O", 0.289, 0.9243, 0.9686], ["O", 0.7023, 0.3996, 0.5461], ["O", 0.9994, 0.275, 0.9544], ["O", 0.5874, 0.9257, 0.8861], ["O", 0.0922, 0.3998, 0.8808], ["O", 0.3571, 0.6044, 0.8697], ["O", 0.2999, 0.9712, 0.5365], ["Hf", 0.8546, 0.4561, 0.6711], ["O", 0.3218, 0.8765, 0.8265], ["O", 0.5196, 0.0287, 0.4738], ["O", 0.0185, 0.6631, 0.8348], ["O", 0.2863, 0.4845, 0.951], ["O", 0.2429, 0.2188, 0.8347], ["O", 0.1749, 0.4167, 0.5501], ["O", 0.3652, 0.088, 0.9017], ["O", 0.6231, 0.6301, 0.446], ["O", 0.7573, 0.2434, 0.8762], ["O", 0.9802, 0.9606, 0.4734], ["O", 0.6246, 0.6181, 0.9912], ["La", 0.563, 0.1569, 0.8967], ["O", 0.0951, 0.7823, 0.7513], ["La", 0.7591, 0.177, 0.71], ["La", 0.3283, 0.4852, 0.5989], ["O", 0.9448, 0.5374, 0.6228], ["O", 0.2191, 0.7266, 0.4706], ["O", 0.8643, 0.9609, 0.5806], ["O", 0.8657, 0.8496, 0.8731], ["O", 0.812, 0.1924, 0.7817], ["La", 0.2285, 0.8652, 0.599], ["Hf", 0.8305, 0.655, 0.8432], ["Hf", 0.9803, 0.9264, 0.9134], ["O", 0.2981, 0.2775, 0.4732], ["O", 0.5612, 0.1345, 0.8182], ["O", 0.5858, 0.144, 0.6602], ["O", 0.7329, 0.7267, 0.7991], ["O", 0.5499, 0.5479, 0.6075], ["O", 0.1139, 0.1489, 0.6845], ["La", 0.4769, 0.7064, 0.8078], ["O", 0.1339, 0.1246, 0.4456], ["O", 0.5733, 0.7894, 0.5692], ["La", 0.4983, 0.4992, 0.9197], ["O", 0.0892, 0.0479, 0.7832], ["La", 0.9854, 0.7428, 0.4993], ["La", 0.1998, 0.2166, 0.9075], ["La", 0.6748, 0.3368, 0.8138], ["O", 0.9486, 0.7865, 0.9591], ["O", 0.5439, 0.4854, 0.7834], ["O", 0.6555, 0.135, 0.5592], ["O", 0.5481, 0.8919, 0.7754]]}, "structure_after_r2scan": {"lattice_angstrom": [[10.88, 0.0, 0.0], [0.0, 10.88, 0.0], [0.0, 0.0, 31.743]], "sites_fractional": [["Si", 0.0268, 0.0198, 0.4299], ["Si", 0.2326, 0.2278, 0.4293], ["Si", 0.9759, 0.4826, 0.4298], ["Si", 0.2651, 0.771, 0.4237], ["Si", 0.4781, 0.985, 0.4271], ["Si", 0.7757, 0.2719, 0.427], ["Si", 0.5282, 0.5209, 0.4287], ["Si", 0.7246, 0.7407, 0.4308], ["Si", 0.1244, 0.3761, 0.3881], ["Si", 0.3738, 0.1281, 0.3851], ["Si", 0.1239, 0.8798, 0.3839], ["Si", 0.3775, 0.6221, 0.386], ["Si", 0.6311, 0.3787, 0.3855], ["Si", 0.8817, 0.1255, 0.3868], ["Si", 0.6242, 0.8791, 0.386], ["Si", 0.8705, 0.6291, 0.3883], ["Si", 0.0024, 0.2512, 0.3429], ["Si", 0.2514, 0.0021, 0.3416], ["Si", 0.9978, 0.7496, 0.3436], ["Si", 0.2498, 0.4984, 0.3437], ["Si", 0.5019, 0.2531, 0.3434], ["Si", 0.7528, 0.0021, 0.3437], ["Si", 0.501, 0.751, 0.3427], ["Si", 0.7529, 0.5037, 0.3423], ["Si", 0.125, 0.125, 0.2999], ["Si", 0.375, 0.375, 0.2999], ["Si", 0.125, 0.625, 0.2999], ["Si", 0.375, 0.875, 0.2999], ["Si", 0.625, 0.125, 0.2999], ["Si", 0.875, 0.375, 0.2999], ["Si", 0.625, 0.625, 0.2999], ["Si", 0.875, 0.875, 0.2999], ["Si", 0.0, 0.0, 0.2571], ["Si", 0.25, 0.25, 0.2571], ["Si", 0.0, 0.5, 0.2571], ["Si", 0.25, 0.75, 0.2571], ["Si", 0.5, 0.0, 0.2571], ["Si", 0.75, 0.25, 0.2571], ["Si", 0.5, 0.5, 0.2571], ["Si", 0.75, 0.75, 0.2571], ["Si", 0.125, 0.375, 0.2142], ["Si", 0.375, 0.125, 0.2142], ["Si", 0.125, 0.875, 0.2142], ["Si", 0.375, 0.625, 0.2142], ["Si", 0.625, 0.375, 0.2142], ["Si", 0.875, 0.125, 0.2142], ["Si", 0.625, 0.875, 0.2142], ["Si", 0.875, 0.625, 0.2142], ["Si", 0.0, 0.25, 0.1714], ["Si", 0.25, 0.0, 0.1714], ["Si", 0.0, 0.75, 0.1714], ["Si", 0.25, 0.5, 0.1714], ["Si", 0.5, 0.25, 0.1714], ["Si", 0.75, 0.0, 0.1714], ["Si", 0.5, 0.75, 0.1714], ["Si", 0.75, 0.5, 0.1714], ["Si", 0.125, 0.125, 0.1285], ["Si", 0.375, 0.375, 0.1285], ["Si", 0.125, 0.625, 0.1285], ["Si", 0.375, 0.875, 0.1285], ["Si", 0.625, 0.125, 0.1285], ["Si", 0.875, 0.375, 0.1285], ["Si", 0.625, 0.625, 0.1285], ["Si", 0.875, 0.875, 0.1285], ["Si", 0.9977, 0.9972, 0.0859], ["Si", 0.2548, 0.2515, 0.0862], ["Si", 0.9989, 0.4982, 0.086], ["Si", 0.2492, 0.7505, 0.0859], ["Si", 0.502, 0.9981, 0.0846], ["Si", 0.7513, 0.2509, 0.086], ["Si", 0.4974, 0.4978, 0.0853], ["Si", 0.7494, 0.752, 0.0839], ["Si", 0.1284, 0.3757, 0.0442], ["Si", 0.3797, 0.1275, 0.0432], ["Si", 0.1211, 0.8709, 0.0433], ["Si", 0.3657, 0.6191, 0.0425], ["Si", 0.6249, 0.3728, 0.043], ["Si", 0.8753, 0.1255, 0.0431], ["Si", 0.6246, 0.8766, 0.038], ["Si", 0.8722, 0.6188, 0.0426], ["Si", 0.0283, 0.2274, 0.0042], ["Si", 0.2342, 0.0163, 0.0051], ["Si", 0.0122, 0.7265, 0.0013], ["Si", 0.2209, 0.518, 0.9974], ["Si", 0.5227, 0.2325, 0.999], ["Si", 0.7374, 0.0291, 0.9966], ["Si", 0.5076, 0.7222, 0.0009], ["Si", 0.7267, 0.5148, 0.9997], ["O", 0.0277, 0.5379, 0.4738], ["O", 0.4276, 0.9193, 0.6376], ["O", 0.645, 0.6499, 0.877], ["La", 0.9652, 0.1116, 0.6207], ["O", 0.3083, 0.6958, 0.6317], ["La", 0.1237, 0.5824, 0.8964], ["O", 0.8305, 0.6328, 0.5453], ["O", 0.0974, 0.4034, 0.7764], ["La", 0.6712, 0.8052, 0.9247], ["O", 0.82, 0.306, 0.6278], ["O", 0.6276, 0.1285, 0.9818], ["O", 0.194, 0.1058, 0.6122], ["La", 0.3373, 0.8736, 0.9003], ["O", 0.1312, 0.1214, 0.9894], ["La", 0.6148, 0.6006, 0.5359], ["O", 0.484, 0.46, 0.4727], ["La", 0.0049, 0.2421, 0.8097], ["O", 0.3346, 0.2962, 0.747], ["La", 0.8549, 0.3286, 0.907], ["O", 0.7203, 0.2102, 0.469], ["La", 0.2549, 0.5052, 0.4903], ["O", 0.8014, 0.9502, 0.7485], ["O", 0.061, 0.7673, 0.5656], ["O", 0.8416, 0.6393, 0.6936], ["O", 0.9744, 0.1938, 0.5491], ["O", 0.802, 0.9841, 0.9527], ["O", 0.9186, 0.3922, 0.7119], ["La", 0.9854, 0.5854, 0.7515], ["O", 0.4046, 0.306, 0.562], ["O", 0.7716, 0.7993, 0.4741], ["O", 0.0446, 0.886, 0.6496], ["O", 0.1146, 0.6231, 0.9829], ["O", 0.6746, 0.7921, 0.6444], ["O", 0.6569, 0.4088, 0.6835], ["La", 0.8951, 0.7505, 0.6154], ["La", 0.2614, 0.7411, 0.7102], ["La", 0.4659, 0.4696, 0.7114], ["O", 0.7596, 0.4652, 0.9533], ["O", 0.3769, 0.8707, 0.4356], ["O", 0.2782, 0.9889, 0.7228], ["La", 0.3258, 0.0753, 0.7935], ["O", 0.8088, 0.4568, 0.846], ["La", 0.9083, 0.4216, 0.5578], ["O", 0.4635, 0.7465, 0.9523], ["O", 0.8093, 0.0377, 0.6638], ["O", 0.111, 0.8254, 0.8966], ["La", 0.0887, 0.8514, 0.8194], ["La", 0.5895, 0.3261, 0.6099], ["O", 0.4782, 0.3614, 0.8673], ["La", 0.0069, 0.9761, 0.7189], ["La", 0.82, 0.0642, 0.5178], ["La", 0.3031, 0.4162, 0.8073], ["O", 0.3652, 0.6186, 0.5347], ["O", 0.012, 0.0802, 0.8916], ["La", 0.6998, 0.0053, 0.8091], ["Hf", 0.4977, 0.7321, 0.6311], ["O", 0.4908, 0.6854, 0.6953], ["O", 0.1407, 0.5631, 0.701], ["La", 0.5275, 0.247, 0.5051], ["La", 0.3987, 0.8423, 0.5148], ["O", 0.3406, 0.3671, 0.658], ["La", 0.3514, 0.108, 0.6693], ["La", 0.641, 0.9914, 0.6138], ["O", 0.3192, 0.6202, 0.7666], ["La", 0.6911, 0.7825, 0.7215], ["La", 0.1509, 0.3495, 0.7042], ["La", 0.2048, 0.1904, 0.5446], ["O", 0.8753, 0.3764, 0.4434], ["O", 0.4732, 0.2922, 0.9554], ["O", 0.2922, 0.962, 0.9633], ["O", 0.6809, 0.4051, 0.5469], ["O", 0.9938, 0.2857, 0.9597], ["O", 0.5566, 0.9298, 0.8876], ["O", 0.0602, 0.3823, 0.8808], ["O", 0.3231, 0.5991, 0.8717], ["O", 0.2741, 0.978, 0.5389], ["Hf", 0.8301, 0.4688, 0.6671], ["O", 0.2995, 0.8665, 0.8242], ["O", 0.5097, 0.0265, 0.4747], ["O", 0.9978, 0.6458, 0.8372], ["O", 0.2672, 0.4714, 0.9514], ["O", 0.2125, 0.2323, 0.8317], ["O", 0.1542, 0.4173, 0.5491], ["O", 0.3328, 0.0794, 0.8841], ["O", 0.6206, 0.6339, 0.4454], ["O", 0.7277, 0.2016, 0.8706], ["O", 0.9771, 0.9609, 0.4732], ["O", 0.6204, 0.622, 0.9885], ["La", 0.5292, 0.1513, 0.8942], ["O", 0.0749, 0.784, 0.7508], ["La", 0.7553, 0.1974, 0.7035], ["La", 0.3003, 0.4971, 0.5993], ["O", 0.9319, 0.5311, 0.6185], ["O", 0.2154, 0.7282, 0.4696], ["O", 0.8402, 0.9521, 0.5772], ["O", 0.847, 0.8382, 0.8728], ["O", 0.7868, 0.2053, 0.7777], ["La", 0.2087, 0.8777, 0.603], ["Hf", 0.81, 0.6402, 0.8432], ["Hf", 0.9592, 0.9185, 0.9143], ["O", 0.292, 0.2762, 0.4734], ["O", 0.53, 0.1382, 0.813], ["O", 0.5655, 0.1565, 0.66], ["O", 0.7678, 0.6755, 0.7869], ["O", 0.5254, 0.5546, 0.6083], ["O", 0.0449, 0.1665, 0.6892], ["La", 0.4654, 0.7018, 0.8094], ["O", 0.1292, 0.125, 0.4441], ["O", 0.5401, 0.7955, 0.5687], ["La", 0.4717, 0.5013, 0.9173], ["O", 0.0698, 0.0471, 0.7888], ["La", 0.9754, 0.7443, 0.5025], ["La", 0.1794, 0.2107, 0.9071], ["La", 0.646, 0.3381, 0.8131], ["O", 0.9434, 0.7813, 0.9603], ["O", 0.5203, 0.4853, 0.7829], ["O", 0.639, 0.138, 0.5575], ["O", 0.5654, 0.8607, 0.7793]]}, "definitions": "The barrier for holes is the channel's valence edge less the insulator's, and that for electrons is the insulator's conduction edge less the channel's. By our own rule, the glass's valence edge passes over one filled level for every 20 anions, which in oxides usually puts it 0.2 to 0.7 eV under the highest, and with nitrogen can put it further. Its conduction edge passes over up to as many empty levels that are spread over fewer than ten atoms.", "run_times": ["r²SCAN and HSE06 on the channel's crystal in our DFT code (8 atoms): 26 s on 16 vCPUs (Intel Xeon).", "melt, quench and vibrations of the glass with PET-MAD, 6 runs (92 atoms): 702 to 2,034 s each on 4 vCPUs (AMD EPYC, Intel Xeon).", "r²SCAN relaxation of the glass in our DFT code, 6 runs (92 atoms): 170 to 773 s each on 16 vCPUs (AMD EPYC, Intel Xeon).", "levels of the glass in our DFT code, once with HSE06 and twice with dielectric-dependent PBE0, 6 runs (92 atoms): 469 to 843 s each on 16 vCPUs (AMD EPYC, Intel Xeon).", "melt and quench of the insulator on the channel with PET-MAD, 10 runs (206 atoms): 466 to 1,811 s each on 16 vCPUs (AMD EPYC, Intel Xeon).", "r²SCAN relaxation of the stack in our DFT code, 10 runs (206 atoms): 131 to 297 s each on 16 vCPUs (AMD EPYC, Intel Xeon)."]}